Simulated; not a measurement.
{"material": "amorphous Sc₀.₆La₀.₄O₁.₅ on Si", "family": "amorphous insulators on silicon, germanium and other cubic channels", "design": {"channel": "Si", "host": "Sc", "guest": "La", "share": 0.4, "nitrogen": 0}, "what": "one periodic stack of amorphous Sc₀.₆La₀.₄O₁.₅ and Si(001), with two interfaces", "formula": "La18Sc26O82Si88", "method": "A stack is periodic, with two abrupt interfaces on Si(001), and has no native oxide, interlayer, hydrogen or fixed charge. The insulator has just enough extra anions to take the electrons of the faces' cut bonds. The insulator was melted and quenched between the faces by the learned potential PET-MAD, with every mass set to 25 u, under restraints that keep the channel whole, its back bonds free of anions, the anions apart and the film unpolarised. Then r²SCAN relaxed it for up to about eight steps at one k-point, with the channel's inner planes held, and lined up the two sides by the potentials at their atoms. The insulator's edges are medians over 6 cells of the glass alone, which PET-MAD quenched and r²SCAN relaxed. They are from PBE0 with 1/ε∞ of exact exchange, in one snapshot of PET-MAD's zero-point and 300 K vibrations. The channel's edges are HSE06's at r²SCAN's lattice, with the valence edge raised as spin–orbit coupling raises r²SCAN's. The code is our DFT code, but for the channel's lattice and spin–orbit shift and the glass's ε∞, which are VASP's.", "check_against_measurements": {"summary": "This method failed its check, against internal photoemission from one group on 12 channels and photoemission from seven groups on silicon. Between channels, a change in the insulator's conduction edge over the channel's valence edge was 0.68 eV off (root mean square), where 0.5 was allowed and predicting no change gives 0.70. A change of insulator was 0.69 eV off for electrons, against 0.64, and 0.87 for holes, against 0.92. Without silica, both were about twice as far off as predicting no change. Against internal photoemission, the conduction edges of insulators other than silica lay 0.5 eV too low on silicon, on average, and 0.5 eV too high on germanium. Barriers for holes were 0.7 eV too high on average, and Al₂O₃'s and HfO₂'s on silicon 0.9 to 2.3 eV too high. Nine of the alloy channels weren't compared, SiGe among them. The channel's gap, which the barrier for electrons subtracts, is unchecked, as are the density, the permittivity and the bonds.", "properties": {}}, "caveats": ["The potential feels no long-range field, and it sets where the ions near the interface end up, and so the interface's dipole. Melting eight pairs again in r²SCAN moved their mean barriers by up to 0.7 eV, and the standard errors leave that out.", "A stack has a gap if r²SCAN gives it over 0.3 eV at its one k-point. The others are averaged in, and the mean is unsound if they are the majority.", "By our own rule, a cell is partly crystallised if its cations' strongest Bragg peak is over half a perfect crystal's. Glassy ones have 0.15 to 0.4 of it, and some lie between.", "The hybrid's gaps of these glasses can miss those of real films by about 2 eV either way. Silica's is 9.9 eV against a measured 8.9 (Afanas'ev and Stesmans, 2000)."], "against_photoemission": "This very pair wasn't compared. In the check's LaScO₃ on Si, the insulator's conduction edge over the channel's valence edge is 0.18 eV below one group's measured value, and the barrier for holes is within 0.1 eV of what follows from that group's gap of the insulator. This design may miss by another amount.", "this_stack": {"electron_barrier_ev": 1.906, "hole_barrier_ev": 2.594, "r2scan_gap_at_one_k_point_ev": 1.227}, "mean_of_all_stacks": {"electron_barrier_ev": 1.966, "hole_barrier_ev": 2.535, "percent_with_a_gap": 90.0}, "partly_crystallised": false, "strongest_bragg_peak_of_the_cations": 0.218, "mean_atom_of_the_channel_faces": {"bonds_to_insulator_anions": 2.0, "bonds_to_insulator_cations": 0.0, "bonds_along_the_face": 0.0, "share_with_under_four_bonds": 0.0}, "largest_force_left_ev_angstrom": 0.06, "quench_ps": 14.1, "structure_from_learned_potential": {"lattice_angstrom": [[10.88, 0.0, 0.0], [0.0, 10.88, 0.0], [0.0, 0.0, 31.083]], "sites_fractional": [["Si", 0.9737, 0.9927, 0.4446], ["Si", 0.26, 0.2724, 0.4346], ["Si", 0.9814, 0.4842, 0.4335], ["Si", 0.2792, 0.758, 0.4416], ["Si", 0.4775, 0.978, 0.4454], ["Si", 0.7767, 0.2608, 0.4311], ["Si", 0.4718, 0.4812, 0.4336], ["Si", 0.7585, 0.7853, 0.444], ["Si", 0.1247, 0.3804, 0.3902], ["Si", 0.373, 0.1203, 0.3979], ["Si", 0.1254, 0.8762, 0.4029], ["Si", 0.3753, 0.6288, 0.3911], ["Si", 0.6232, 0.3724, 0.3933], ["Si", 0.8797, 0.116, 0.3908], ["Si", 0.6202, 0.8824, 0.3968], ["Si", 0.865, 0.6341, 0.3981], ["Si", 0.0012, 0.2489, 0.3488], ["Si", 0.2463, 0.9974, 0.3533], ["Si", 0.0015, 0.7528, 0.3541], ["Si", 0.2508, 0.5036, 0.3482], ["Si", 0.4976, 0.2435, 0.3513], ["Si", 0.7457, 0.9979, 0.3497], ["Si", 0.5054, 0.753, 0.3502], ["Si", 0.7487, 0.5038, 0.3514], ["Si", 0.125, 0.125, 0.3063], ["Si", 0.375, 0.375, 0.3063], ["Si", 0.125, 0.625, 0.3063], ["Si", 0.375, 0.875, 0.3063], ["Si", 0.625, 0.125, 0.3063], ["Si", 0.875, 0.375, 0.3063], ["Si", 0.625, 0.625, 0.3063], ["Si", 0.875, 0.875, 0.3063], ["Si", 0.0, 0.0, 0.2625], ["Si", 0.25, 0.25, 0.2625], ["Si", 0.0, 0.5, 0.2625], ["Si", 0.25, 0.75, 0.2625], ["Si", 0.5, 0.0, 0.2625], ["Si", 0.75, 0.25, 0.2625], ["Si", 0.5, 0.5, 0.2625], ["Si", 0.75, 0.75, 0.2625], ["Si", 0.125, 0.375, 0.2188], ["Si", 0.375, 0.125, 0.2188], ["Si", 0.125, 0.875, 0.2188], ["Si", 0.375, 0.625, 0.2188], ["Si", 0.625, 0.375, 0.2188], ["Si", 0.875, 0.125, 0.2188], ["Si", 0.625, 0.875, 0.2188], ["Si", 0.875, 0.625, 0.2188], ["Si", 0.0, 0.25, 0.175], ["Si", 0.25, 0.0, 0.175], ["Si", 0.0, 0.75, 0.175], ["Si", 0.25, 0.5, 0.175], ["Si", 0.5, 0.25, 0.175], ["Si", 0.75, 0.0, 0.175], ["Si", 0.5, 0.75, 0.175], ["Si", 0.75, 0.5, 0.175], ["Si", 0.125, 0.125, 0.1313], ["Si", 0.375, 0.375, 0.1313], ["Si", 0.125, 0.625, 0.1313], ["Si", 0.375, 0.875, 0.1313], ["Si", 0.625, 0.125, 0.1313], ["Si", 0.875, 0.375, 0.1313], ["Si", 0.625, 0.625, 0.1313], ["Si", 0.875, 0.875, 0.1313], ["Si", 0.0035, 0.9978, 0.084], ["Si", 0.2517, 0.2499, 0.0878], ["Si", 0.0052, 0.498, 0.0885], ["Si", 0.2538, 0.7482, 0.0851], ["Si", 0.505, 0.9978, 0.09], ["Si", 0.7564, 0.2451, 0.0871], ["Si", 0.5025, 0.5, 0.0848], ["Si", 0.7526, 0.7501, 0.0863], ["Si", 0.1401, 0.3847, 0.0439], ["Si", 0.3805, 0.1208, 0.0478], ["Si", 0.1279, 0.869, 0.0386], ["Si", 0.3891, 0.6345, 0.0383], ["Si", 0.6287, 0.3651, 0.0433], ["Si", 0.8908, 0.1359, 0.0391], ["Si", 0.6354, 0.8887, 0.0443], ["Si", 0.8843, 0.6235, 0.0446], ["Si", 0.0048, 0.2885, 0.9963], ["Si", 0.277, 0.9882, 0.0018], ["Si", 0.0259, 0.7132, 0.9955], ["Si", 0.2493, 0.5205, 0.9961], ["Si", 0.5138, 0.2198, 0.0005], ["Si", 0.7423, 0.0318, 0.9983], ["Si", 0.4966, 0.7932, 0.9977], ["Si", 0.7777, 0.4763, 0.0048], ["O", 0.5164, 0.6369, 0.8855], ["Sc", 0.1459, 0.527, 0.7023], ["O", 0.329, 0.85, 0.7964], ["O", 0.9507, 0.353, 0.6734], ["O", 0.4472, 0.2595, 0.9562], ["Sc", 0.9669, 0.8071, 0.7337], ["O", 0.7393, 0.5084, 0.8763], ["La", 0.9905, 0.4395, 0.9012], ["O", 0.2551, 0.3791, 0.679], ["O", 0.1273, 0.8862, 0.6288], ["La", 0.8857, 0.6622, 0.5339], ["O", 0.964, 0.7417, 0.9498], ["O", 0.8872, 0.3836, 0.982], ["O", 0.4288, 0.5886, 0.8113], ["La", 0.1156, 0.3176, 0.6227], ["La", 0.4437, 0.489, 0.6532], ["Sc", 0.1529, 0.6657, 0.8132], ["O", 0.8225, 0.3341, 0.7684], ["O", 0.5755, 0.3413, 0.5519], ["La", 0.8078, 0.1761, 0.8228], ["O", 0.4865, 0.6036, 0.7151], ["O", 0.6238, 0.0977, 0.7748], ["Sc", 0.6512, 0.6919, 0.7283], ["Sc", 0.8305, 0.2242, 0.6397], ["O", 0.8326, 0.8393, 0.577], ["O", 0.3691, 0.3759, 0.4494], ["La", 0.6635, 0.3294, 0.9163], ["Sc", 0.7133, 0.4376, 0.5887], ["Sc", 0.5953, 0.5281, 0.8336], ["O", 0.8446, 0.9764, 0.8408], ["Sc", 0.3175, 0.2222, 0.7184], ["O", 0.3, 0.4654, 0.9505], ["Sc", 0.1679, 0.7042, 0.6157], ["O", 0.2124, 0.383, 0.8759], ["La", 0.7109, 0.9875, 0.7025], ["O", 0.4169, 0.8987, 0.8892], ["O", 0.5748, 0.398, 0.7853], ["O", 0.885, 0.3665, 0.4428], ["O", 0.3057, 0.3375, 0.7772], ["O", 0.7058, 0.7619, 0.4924], ["O", 0.1333, 0.3741, 0.5498], ["O", 0.0823, 0.2812, 0.9508], ["O", 0.1338, 0.8957, 0.733], ["O", 0.3154, 0.7719, 0.5833], ["O", 0.0807, 0.6616, 0.5592], ["O", 0.1276, 0.9478, 0.8668], ["Sc", 0.689, 0.7364, 0.6119], ["Sc", 0.2715, 0.9917, 0.901], ["La", 0.6148, 0.9576, 0.9005], ["O", 0.7656, 0.785, 0.8844], ["Sc", 0.4174, 0.4817, 0.7603], ["O", 0.7364, 0.2268, 0.4802], ["Sc", 0.3517, 0.519, 0.8871], ["O", 0.0149, 0.1207, 0.6332], ["La", 0.6934, 0.9783, 0.5415], ["O", 0.6281, 0.1278, 0.9821], ["O", 0.6969, 0.7727, 0.6714], ["O", 0.3829, 0.8618, 0.4567], ["O", 0.7796, 0.4798, 0.5253], ["O", 0.3375, 0.5086, 0.5548], ["O", 0.2571, 0.6682, 0.8665], ["O", 0.7915, 0.1867, 0.7041], ["La", 0.4577, 0.6827, 0.5391], ["Sc", 0.6768, 0.6531, 0.9166], ["O", 0.8648, 0.291, 0.8851], ["O", 0.9273, 0.9326, 0.6842], ["Sc", 0.7617, 0.8203, 0.817], ["O", 0.7885, 0.84, 0.7515], ["O", 0.2318, 0.0659, 0.9594], ["O", 0.984, 0.0719, 0.488], ["O", 0.6292, 0.1615, 0.871], ["La", 0.1661, 0.0216, 0.7954], ["O", 0.3825, 0.8891, 0.9841], ["Sc", 0.6503, 0.3891, 0.4986], ["O", 0.2597, 0.673, 0.4838], ["Sc", 0.4976, 0.9663, 0.7805], ["O", 0.2004, 0.2361, 0.48], ["O", 0.9932, 0.7504, 0.7978], ["O", 0.6968, 0.3656, 0.6477], ["Sc", 0.6774, 0.3457, 0.7219], ["O", 0.533, 0.8616, 0.7307], ["O", 0.3061, 0.0467, 0.6749], ["La", 0.8838, 0.5367, 0.7791], ["O", 0.7069, 0.5245, 0.9625], ["O", 0.2312, 0.6096, 0.7558], ["O", 0.9764, 0.6353, 0.7121], ["O", 0.3112, 0.1535, 0.8773], ["O", 0.7681, 0.0538, 0.6189], ["O", 0.5824, 0.7759, 0.9557], ["Sc", 0.2688, 0.2687, 0.9272], ["O", 0.8749, 0.8796, 0.4551], ["La", 0.4655, 0.2315, 0.8232], ["Sc", 0.1186, 0.0179, 0.6823], ["O", 0.069, 0.5423, 0.6406], ["O", 0.0492, 0.5137, 0.8313], ["O", 0.5834, 0.8709, 0.8281], ["O", 0.6979, 0.6482, 0.7945], ["O", 0.1295, 0.1639, 0.7216], ["O", 0.0618, 0.4163, 0.7503], ["O", 0.4932, 0.3944, 0.8733], ["O", 0.8737, 0.3076, 0.5825], ["Sc", 0.929, 0.9552, 0.621], ["O", 0.7471, 0.5269, 0.7143], ["O", 0.3581, 0.0967, 0.7704], ["O", 0.5313, 0.527, 0.4786], ["O", 0.7927, 0.9849, 0.9521], ["O", 0.0369, 0.2084, 0.8021], ["O", 0.2931, 0.1742, 0.5869], ["Sc", 0.4175, 0.76, 0.8456], ["O", 0.0269, 0.5167, 0.4822], ["O", 0.5704, 0.8579, 0.5775], ["O", 0.4831, 0.3341, 0.708], ["O", 0.5749, 0.5902, 0.5977], ["O", 0.533, 0.0231, 0.4907], ["O", 0.1304, 0.6079, 0.9831], ["La", 0.3312, 0.7795, 0.7218], ["Sc", 0.888, 0.5303, 0.6642], ["La", 0.3524, 0.2987, 0.5355], ["O", 0.277, 0.6424, 0.6662], ["La", 0.9441, 0.9043, 0.9029], ["O", 0.8188, 0.5922, 0.6068], ["Sc", 0.1422, 0.3588, 0.8074], ["La", 0.9737, 0.2798, 0.5151], ["Sc", 0.9698, 0.2657, 0.7323], ["Sc", 0.1757, 0.5485, 0.5251], ["La", 0.3319, 0.975, 0.6063]]}, "structure_after_r2scan": {"lattice_angstrom": [[10.88, 0.0, 0.0], [0.0, 10.88, 0.0], [0.0, 0.0, 31.083]], "sites_fractional": [["Si", 0.9662, 0.9942, 0.4443], ["Si", 0.256, 0.2706, 0.434], ["Si", 0.9736, 0.4824, 0.4322], ["Si", 0.2724, 0.7572, 0.4415], ["Si", 0.4724, 0.9748, 0.4442], ["Si", 0.7682, 0.2607, 0.4291], ["Si", 0.4652, 0.4817, 0.4337], ["Si", 0.7561, 0.7829, 0.4423], ["Si", 0.1217, 0.3809, 0.3904], ["Si", 0.3695, 0.1192, 0.3975], ["Si", 0.1203, 0.8772, 0.4035], ["Si", 0.3699, 0.6291, 0.3912], ["Si", 0.6168, 0.3749, 0.3925], ["Si", 0.8753, 0.1167, 0.3901], ["Si", 0.6162, 0.8802, 0.3963], ["Si", 0.862, 0.634, 0.397], ["Si", 1.0, 0.2482, 0.3487], ["Si", 0.2442, 0.9954, 0.353], ["Si", 0.0003, 0.7527, 0.3537], ["Si", 0.2491, 0.502, 0.3479], ["Si", 0.4949, 0.2421, 0.3508], ["Si", 0.7438, 0.9958, 0.3493], ["Si", 0.5026, 0.7507, 0.3499], ["Si", 0.7469, 0.5026, 0.3507], ["Si", 0.125, 0.125, 0.3063], ["Si", 0.375, 0.375, 0.3063], ["Si", 0.125, 0.625, 0.3063], ["Si", 0.375, 0.875, 0.3063], ["Si", 0.625, 0.125, 0.3063], ["Si", 0.875, 0.375, 0.3063], ["Si", 0.625, 0.625, 0.3063], ["Si", 0.875, 0.875, 0.3063], ["Si", 0.0, 0.0, 0.2625], ["Si", 0.25, 0.25, 0.2625], ["Si", 0.0, 0.5, 0.2625], ["Si", 0.25, 0.75, 0.2625], ["Si", 0.5, 0.0, 0.2625], ["Si", 0.75, 0.25, 0.2625], ["Si", 0.5, 0.5, 0.2625], ["Si", 0.75, 0.75, 0.2625], ["Si", 0.125, 0.375, 0.2188], ["Si", 0.375, 0.125, 0.2188], ["Si", 0.125, 0.875, 0.2188], ["Si", 0.375, 0.625, 0.2188], ["Si", 0.625, 0.375, 0.2188], ["Si", 0.875, 0.125, 0.2188], ["Si", 0.625, 0.875, 0.2188], ["Si", 0.875, 0.625, 0.2188], ["Si", 0.0, 0.25, 0.175], ["Si", 0.25, 0.0, 0.175], ["Si", 0.0, 0.75, 0.175], ["Si", 0.25, 0.5, 0.175], ["Si", 0.5, 0.25, 0.175], ["Si", 0.75, 0.0, 0.175], ["Si", 0.5, 0.75, 0.175], ["Si", 0.75, 0.5, 0.175], ["Si", 0.125, 0.125, 0.1313], ["Si", 0.375, 0.375, 0.1313], ["Si", 0.125, 0.625, 0.1313], ["Si", 0.375, 0.875, 0.1313], ["Si", 0.625, 0.125, 0.1313], ["Si", 0.875, 0.375, 0.1313], ["Si", 0.625, 0.625, 0.1313], ["Si", 0.875, 0.875, 0.1313], ["Si", 0.0012, 0.9983, 0.0847], ["Si", 0.2503, 0.2503, 0.0885], ["Si", 0.0019, 0.4995, 0.0886], ["Si", 0.2531, 0.7478, 0.0858], ["Si", 0.5042, 0.9975, 0.0899], ["Si", 0.7537, 0.246, 0.0867], ["Si", 0.5013, 0.5002, 0.0852], ["Si", 0.751, 0.7508, 0.0865], ["Si", 0.1347, 0.3813, 0.0451], ["Si", 0.3748, 0.1193, 0.0486], ["Si", 0.125, 0.8687, 0.0405], ["Si", 0.3844, 0.6308, 0.039], ["Si", 0.6233, 0.3655, 0.0429], ["Si", 0.8837, 0.1303, 0.0389], ["Si", 0.6314, 0.8851, 0.0438], ["Si", 0.8778, 0.6227, 0.0442], ["Si", 0.999, 0.2826, 0.9989], ["Si", 0.2732, 0.9852, 0.0027], ["Si", 0.0225, 0.7155, 0.9977], ["Si", 0.24, 0.5176, 0.9981], ["Si", 0.5055, 0.219, 0.0017], ["Si", 0.732, 0.0294, 0.9974], ["Si", 0.4906, 0.788, 0.9985], ["Si", 0.7733, 0.4739, 0.0037], ["O", 0.4907, 0.6252, 0.8831], ["Sc", 0.1185, 0.5148, 0.7017], ["O", 0.3072, 0.8484, 0.796], ["O", 0.925, 0.3424, 0.6735], ["O", 0.4358, 0.2571, 0.9574], ["Sc", 0.9407, 0.7941, 0.7335], ["O", 0.7108, 0.4958, 0.8727], ["La", 0.9704, 0.4189, 0.9016], ["O", 0.2266, 0.3671, 0.679], ["O", 0.102, 0.8756, 0.6286], ["La", 0.8678, 0.6461, 0.534], ["O", 0.964, 0.7511, 0.9522], ["O", 0.886, 0.3813, 0.9845], ["O", 0.4212, 0.6003, 0.8011], ["La", 0.0896, 0.3093, 0.621], ["La", 0.4158, 0.478, 0.6498], ["Sc", 0.121, 0.6547, 0.8131], ["O", 0.7957, 0.3205, 0.7672], ["O", 0.5546, 0.3301, 0.5502], ["La", 0.7813, 0.1656, 0.8215], ["O", 0.4629, 0.591, 0.7109], ["O", 0.5982, 0.0913, 0.7755], ["Sc", 0.6249, 0.6781, 0.727], ["Sc", 0.8091, 0.2087, 0.6391], ["O", 0.818, 0.8229, 0.5777], ["O", 0.3658, 0.3728, 0.4496], ["La", 0.6371, 0.3213, 0.9142], ["Sc", 0.6909, 0.421, 0.5877], ["Sc", 0.5684, 0.5211, 0.8304], ["O", 0.8144, 0.9671, 0.8408], ["Sc", 0.2917, 0.211, 0.7169], ["O", 0.2857, 0.459, 0.9523], ["Sc", 0.1472, 0.6945, 0.6153], ["O", 0.1895, 0.3721, 0.8777], ["La", 0.6887, 0.9724, 0.6999], ["O", 0.3966, 0.8856, 0.8895], ["O", 0.5485, 0.3888, 0.7834], ["O", 0.8793, 0.3633, 0.4408], ["O", 0.2813, 0.3297, 0.7766], ["O", 0.705, 0.7547, 0.4907], ["O", 0.1112, 0.3715, 0.5484], ["O", 0.072, 0.2688, 0.9528], ["O", 0.1083, 0.8819, 0.7338], ["O", 0.2976, 0.768, 0.586], ["O", 0.0645, 0.6557, 0.5582], ["O", 0.1085, 0.9378, 0.8663], ["Sc", 0.6701, 0.7215, 0.6109], ["Sc", 0.2531, 0.9816, 0.9006], ["La", 0.5957, 0.946, 0.898], ["O", 0.7468, 0.7699, 0.8833], ["Sc", 0.395, 0.4705, 0.7573], ["O", 0.7283, 0.2232, 0.4781], ["Sc", 0.3266, 0.5089, 0.8894], ["O", 0.9917, 0.1086, 0.634], ["La", 0.6835, 0.9637, 0.5395], ["O", 0.6192, 0.1281, 0.9831], ["O", 0.6775, 0.7574, 0.6706], ["O", 0.3771, 0.8598, 0.4569], ["O", 0.7642, 0.4604, 0.5249], ["O", 0.3153, 0.5048, 0.5583], ["O", 0.2376, 0.6515, 0.8628], ["O", 0.771, 0.171, 0.7036], ["La", 0.4376, 0.6765, 0.5394], ["Sc", 0.655, 0.6395, 0.9138], ["O", 0.8397, 0.2768, 0.8862], ["O", 0.9051, 0.9182, 0.6838], ["Sc", 0.7426, 0.8069, 0.8155], ["O", 0.7641, 0.8337, 0.7506], ["O", 0.226, 0.0587, 0.9597], ["O", 0.9748, 0.0699, 0.4887], ["O", 0.6031, 0.1521, 0.8706], ["La", 0.1445, 0.0137, 0.7948], ["O", 0.3796, 0.8871, 0.9857], ["Sc", 0.6312, 0.378, 0.4971], ["O", 0.2504, 0.672, 0.484], ["Sc", 0.475, 0.9563, 0.7789], ["O", 0.1962, 0.2311, 0.4791], ["O", 0.9581, 0.7389, 0.7988], ["O", 0.6729, 0.3473, 0.6467], ["Sc", 0.6519, 0.3321, 0.7197], ["O", 0.5085, 0.8507, 0.7291], ["O", 0.2778, 0.0406, 0.6746], ["La", 0.8575, 0.5214, 0.7787], ["O", 0.7083, 0.5156, 0.9592], ["O", 0.2004, 0.5973, 0.757], ["O", 0.9488, 0.622, 0.7124], ["O", 0.2938, 0.1432, 0.8772], ["O", 0.7466, 0.0383, 0.6185], ["O", 0.5677, 0.7623, 0.955], ["Sc", 0.255, 0.2575, 0.9277], ["O", 0.8676, 0.8812, 0.4541], ["La", 0.4415, 0.2221, 0.8214], ["Sc", 0.0917, 0.0056, 0.6833], ["O", 0.0427, 0.5325, 0.6401], ["O", 0.024, 0.5015, 0.8314], ["O", 0.5615, 0.8587, 0.8266], ["O", 0.6786, 0.6379, 0.7923], ["O", 0.1029, 0.1499, 0.7231], ["O", 0.0362, 0.4036, 0.7501], ["O", 0.463, 0.3878, 0.8709], ["O", 0.8552, 0.2937, 0.5827], ["Sc", 0.9098, 0.941, 0.6205], ["O", 0.7199, 0.512, 0.713], ["O", 0.3352, 0.0888, 0.7691], ["O", 0.5211, 0.5264, 0.4797], ["O", 0.7753, 0.9809, 0.9506], ["O", 0.012, 0.1988, 0.8032], ["O", 0.2671, 0.1774, 0.5887], ["Sc", 0.3955, 0.7504, 0.8433], ["O", 0.0123, 0.5157, 0.4816], ["O", 0.5582, 0.8395, 0.5742], ["O", 0.4569, 0.322, 0.7064], ["O", 0.554, 0.5756, 0.5973], ["O", 0.5289, 0.0203, 0.4894], ["O", 0.1267, 0.6109, 0.9853], ["La", 0.3071, 0.7629, 0.7234], ["Sc", 0.8623, 0.5185, 0.6638], ["La", 0.3318, 0.2958, 0.536], ["O", 0.2486, 0.6303, 0.6668], ["La", 0.9232, 0.8956, 0.9011], ["O", 0.7957, 0.5757, 0.6056], ["Sc", 0.1177, 0.3489, 0.8065], ["La", 0.9499, 0.2773, 0.5143], ["Sc", 0.9441, 0.253, 0.7314], ["Sc", 0.1592, 0.544, 0.5239], ["La", 0.2973, 0.9733, 0.6056]]}, "definitions": "The barrier for holes is the channel's valence edge less the insulator's, and that for electrons is the insulator's conduction edge less the channel's. By our own rule, the glass's valence edge passes over one filled level for every 20 anions, which in oxides usually puts it 0.2 to 0.7 eV under the highest, and with nitrogen can put it further. Its conduction edge passes over up to as many empty levels that are spread over fewer than ten atoms.", "run_times": ["r²SCAN and HSE06 on the channel's crystal in our DFT code (8 atoms): 26 s on 16 vCPUs (Intel Xeon).", "melt, quench and vibrations of the glass with PET-MAD, 6 runs (100 atoms): 1,692 to 2,012 s each on 4 vCPUs (AMD EPYC).", "r²SCAN relaxation of the glass in our DFT code, 6 runs (100 atoms): 200 to 399 s each on 16 vCPUs (AMD EPYC, Intel Xeon).", "levels of the glass in our DFT code, once with HSE06 and twice with dielectric-dependent PBE0, 6 runs (100 atoms): 235 to 506 s each on 16 vCPUs (AMD EPYC, Intel Xeon).", "melt and quench of the insulator on the channel with PET-MAD, 10 runs (214 atoms): 553 to 5,271 s each on 16 vCPUs (AMD EPYC, Intel Xeon).", "r²SCAN relaxation of the stack in our DFT code, 10 runs (214 atoms): 145 to 315 s each on 16 vCPUs (AMD EPYC, Intel Xeon)."]}